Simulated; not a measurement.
{"formula": "Sc4IrZn", "space_group": "F-43m", "property": "relaxed structure and formation energy", "method": {"name": "r²SCAN", "program": "dft", "known_error": "On alloys and other crystals with few anions or none in our tests, it missed measured formation enthalpies by 0.05 eV per atom and volumes by 1.5% on average. Its competing phases and elements may have used any of our builds. Put on one zero, their energies agreed within 0.13 meV per atom in nine of ten, but about one magnetic run in fifty ended in another state."}, "notes": ["A learned potential took the relaxation's first steps, and DFT finished it. No distortion of lower symmetry was looked for, except any that an order of spins or orbitals brings, so the crystal may be unstable against one.", "The values with spin–orbit coupling rest on a further run, with no atom moved. All the others leave it out.", "The hull is built from a list of measured and predicted phases of these elements, in the same method. Most of those were relaxed by a learned potential and then loosely by DFT, which in a few left the potential's cell as it was.", "In our tests the cohesive energies of 22 transition metals missed by 0.4 eV per atom on average, and a compound carries its elements' errors in proportion.", "The states at the Fermi level are averaged over about 0.1 eV.", "A label such as Sc1 counts that element's sites, in the structure's order.", "The formation energy is relative to hcp Sc (ferromagnetic in r²SCAN, unlike the real metal; the moments lower that metal by about 40 meV per Sc atom), fcc Ir and hcp Zn.", "Our list of phases has no other structure of this formula, so none was compared."], "structure": {"cell": {"a": 12.506}, "sites": [["Sc", "16e", 0.1085, 0.1085, 0.1085], ["Sc", "24f", 0.3127, 0, 0], ["Sc", "24g", 0.5573, 0.25, 0.25], ["Ir", "16e", 0.8946, 0.8946, 0.8946], ["Zn", "16e", 0.3293, 0.3293, 0.3293]], "relaxed_in": "r²SCAN", "before_relaxation": {"source": "a guess, made by putting other elements into a known structure and scaling its cell", "space_group": "F-43m", "cell": {"a": 12.559}, "sites": [["Sc", "16e", 0.1116, 0.1116, 0.1116], ["Sc", "24f", 0.3145, 0, 0], ["Sc", "24g", 0.5611, 0.25, 0.25], ["Ir", "16e", 0.8989, 0.8989, 0.8989], ["Zn", "16e", 0.3318, 0.3318, 0.3318]]}}, "values": {"formation_energy_eV_per_atom": -0.551, "energy_above_hull_meV_per_atom": 54, "cohesive_energy_eV_per_atom": 4.67, "band_gap_eV": 0.0, "states_at_fermi_level_per_eV_per_atom": 0.89, "unenhanced_sommerfeld_coefficient_mJ_per_K2_per_mol_of_atoms": 2.09, "density_g_per_cm3": 5.94, "volume_Å3_per_atom": 20.37, "magnetic_order": "none", "formation_energy_with_spin_orbit_eV_per_atom": -0.548, "band_gap_with_spin_orbit_eV": 0.0, "states_at_fermi_level_with_spin_orbit_per_eV_per_atom": 0.89, "dimensions_of_bonding": 3, "is_polar": false, "nearest_neighbours_Å": {"Sc–Ir": 2.63, "Zn–Zn": 2.81, "Sc–Zn": 2.97}, "neighbours": {"Sc1": "3 Ir at 2.68 Å, 3 Zn at 2.97 Å and 6 Sc (3 at 3.19 and 3 at 3.25 Å) [distorted icosahedron]", "Sc2": "2 Zn at 3.03 Å, 2 Ir at 3.19 Å and 10 Sc (2 at 3.19, 4 at 3.30 and 4 at 3.31 Å)", "Sc3": "2 Ir at 2.63 Å (154° apart), 2 Zn at 3.18 Å and 10 Sc (2 at 3.25, 4 at 3.30 and 4 at 3.41 Å)", "Ir": "9 Sc (3 at 2.63, 3 at 2.68 and 3 at 3.19 Å)", "Zn": "3 Zn at 2.81 Å and 9 Sc (3 at 2.97, 3 at 3.03 and 3 at 3.18 Å) [icosahedron]"}, "shortest_distances_of_other_pairs_Å": {"Ir–Ir": 3.73}, "lowest_mixture_of_other_formulas": [{"formula": "Sc11Ir4", "space_group": "Fm-3m", "share_of_atoms": 0.625, "formation_energy_eV_per_atom": -0.746, "structure_is_from": "the Materials Project"}, {"formula": "ScZn", "space_group": "Pm-3m", "share_of_atoms": 0.25, "formation_energy_eV_per_atom": -0.407, "structure_is_from": "the Materials Project"}, {"formula": "Sc2Zn", "space_group": "Pnma", "share_of_atoms": 0.125, "formation_energy_eV_per_atom": -0.295, "structure_is_from": "OQMD"}], "energy_above_that_mixture_meV_per_atom": 54}, "notes_on_the_results": {"notes": ["No lower state came from starting with parallel or opposed spins. The first, coarse run had moments, which died in the relaxation."]}, "run_times": {"relaxation_and_ground_state": ["The learned potential PET-MAD, first guess at the structure, which DFT may not use (24 atoms): 16 s on 4 vCPUs (Intel Xeon).", "r²SCAN single point, 13 runs (24 atoms): from 31 s (4×4×4 k-mesh, light settings) to 2.3 min (4×4×4 k-mesh, spin-polarised, light settings) on 4 vCPUs (Intel Xeon), summing to 19 min.", "r²SCAN single point, 8 runs: from 18 s (24 atoms, 6×6×6 k-mesh) to 3.1 min (48 atoms, 32 k-points, spin-polarised, light settings) on 16 vCPUs, summing to 9.0 min.", "r²SCAN relaxation, 2 runs (24 atoms, 5×5×5 k-mesh, spin-polarised, 4 steps): 64 to 79 s each on 16 vCPUs (Intel Xeon).", "r²SCAN single point with band energies (24 atoms, 5×5×5 k-mesh, bands at 32 k-points): 26 s on 16 vCPUs (Intel Xeon).", "r²SCAN single point with density of states (24 atoms, 4×4×4 k-mesh, 8×8×8 k-mesh for the density of states): 26 s on 16 vCPUs (Intel Xeon).", "r²SCAN+SOC single point with density of states (24 atoms, 4×4×4 k-mesh, 8×8×8 k-mesh for the density of states): 37 s on 16 vCPUs (AMD EPYC).", "Together these used 4.7 vCPU-hours."]}}